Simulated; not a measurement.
{"formula": "C7H4AgNO2S2", "space_group": "P2_1/c", "property": "spin–orbit splittings at the band edges", "method": {"name": "r²SCAN with spin–orbit coupling", "program": "dft", "known_error": "In our tests on 11 semiconductors with no atom heavier than tellurium, r²SCAN's split-off energies were typically 5% under the measured ones (in Carrier and Wei, arXiv:cond-mat/0403409), while its gaps are usually too narrow, and its spin splittings have had only one test against measurement (Sakano et al., arXiv:1205.3005)."}, "notes": ["The bands, and so the gap, were made self-consistent with spin–orbit coupling, with no atom moved.", "The crystal has an inversion, which with time reversal keeps every level twofold, so no band's spins are split.", "Coordinates of k are in the reciprocal axes of the conventional cell.", "The remaining notes are on the crystal's structure and ground state.", "r²SCAN+rVV10 puts Cu's and Ag's filled d levels too high, so such a compound's gap is typically 0.6 to 1.1 eV too narrow, and can close."], "values": {"r²SCAN_gap_without_the_coupling_eV": 1.8, "r²SCAN_gap_with_the_coupling_eV": 1.79, "valence_top_at": "near k = (0, 0.38, 0)", "conduction_bottom_at": "Γ", "valence_spin_splitting_meV": 0, "valence_spin_splitting_coefficient_α_eV_Å": 0, "conduction_spin_splitting_meV": 0, "conduction_spin_splitting_coefficient_α_eV_Å": 0}, "structure": {"cell": {"a": 12.676, "b": 7.908, "c": 8.137, "beta": 99.71}, "sites": [["Ag", "4e", 0.0384, 0.1496, 0.0891], ["C", "4e", 0.1575, 0.672, 0.7528], ["C", "4e", 0.2458, 0.7475, 0.8712], ["C", "4e", 0.2715, 0.5831, 0.3986], ["C", "4e", 0.3108, 0.6232, 0.9567], ["C", "4e", 0.3631, 0.5434, 0.512], ["C", "4e", 0.4026, 0.6597, 0.0679], ["C", "4e", 0.4279, 0.6699, 0.5949], ["O", "4e", 0.2078, 0.1589, 0.5137], ["O", "4e", 0.3333, 0.1717, 0.3152], ["N", "4e", 0.1603, 0.5052, 0.7443], ["H", "4e", 0.2227, 0.4847, 0.3311], ["H", "4e", 0.3836, 0.088, 0.0357], ["H", "4e", 0.4539, 0.5617, 0.1308], ["H", "4e", 0.5003, 0.6374, 0.6799], ["S", "4e", 0.0609, 0.7024, 0.1452], ["S", "4e", 0.2575, 0.0748, 0.3893]], "relaxed_in": "r²SCAN+rVV10", "starting_structure": "a measured one from the Crystallography Open Database"}, "ground_state": {"method": "r²SCAN+rVV10", "program": "dft", "energy_above_hull_meV_per_atom": 299, "magnetic_order": "none"}, "notes_on_the_results": {"notes": ["Without the coupling, neither edge is a threefold level that lies clear of the other bands, so no split-off energy is given.", "The remaining notes are on the crystal's structure and ground state.", "Its volume ends 5% smaller than in the measured structure from which it began. The calculation leaves out thermal and zero-point expansion."]}, "run_times": {"this_property": ["r²SCAN single point, 2 runs (68 atoms): 9 s (12 k-points) and 18 s (48 k-points) on 16 vCPUs (AMD EPYC).", "r²SCAN single point with band energies, 3 runs (68 atoms, 12 k-points): from 13 s (bands at 8 k-points) to 36 s (bands at 59 k-points) on 16 vCPUs (AMD EPYC), summing to 65 s.", "r²SCAN+SOC single point with band energies (68 atoms, 12 k-points, with a search for the band edges over many further k-points): 49 s on 16 vCPUs (AMD EPYC).", "Together these used 38 vCPU-minutes."]}}